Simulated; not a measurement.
{"molecule": "PtI2", "what": "How platinum diiodide ionises, takes up an electron and breaks into ions, in the gas", "formula": "I2Pt", "about": "Each species is calculated as one molecule in vacuum, in its lowest form found. Molecules are chosen to fill series, and some have never been made.", "series": ["The ions of MI2, in the gas", "The ions of PtX2, in the gas", "The ions of PtIₙ, in the gas", "Ions by the loss of I from MI2, in the gas", "Ions by the loss of X from PtX2, in the gas", "Ions by the loss of I from PtIₙ, in the gas"], "method": {"program": "PySCF 2.15.1, with density fitting. Our own code converges most of its orbitals, by direct minimisation, moves the atoms, and does some of its sums in a faster order.", "structures": "Relaxed in ωB97X-D3(BJ) and def2-TZVP (def2-SVP on C and H past 12 atoms), with core potentials beyond Kr, and with diffuse s and p functions for an anion. Differences of its forces gave the harmonic vibrations. Hirshfeld's charges and spins rest on spherical, spin-restricted Hartree–Fock atoms in their ground configurations, with fractional fillings.", "search": "A neutral's shapes, conformers and spins were searched with the learned potential OrbMol-v2, and then with DFT. Each ion was relaxed in its likely spins, first in def2-SVP, from the neutral's structure, from forms that the potential proposed and, with up to 8 atoms, from stretched and bent ones. It's the lowest form that any start reached, even if its bonds changed. Other isomers weren't searched for, and may lie lower.", "energies": "Differences of single points on those structures, with all electrons and scalar relativity (X2C), in x2c-TZVPPall with diffuse s, p and d functions (on H, x2c-TZVPall with a diffuse s). Each electronic state is the lowest found in ωB97X-D3(BJ), and the other methods start from it. Open shells are unrestricted, and so is a singlet where that was found to lower it. The main method is ωB97M-V, whose VV10 term is added after convergence, and B2GP-PLYP is a double hybrid. Each species has the spin that is lowest in ωB97M-V, unless all three other functionals put another lower. PBE0, and r²SCAN more so, tend to spread a hole or an extra electron too widely, which makes such ions too stable. An anion counts only if it holds its electron, in ωB97M-V and at its own structure, since the energy of one that doesn't depends on the basis.", "CCSD(T)": "On BHandHLYP's determinant of the same state, in x2c-QZVPPall with diffuse s to f functions (on H, x2c-TZVPPall with diffuse s and p). The empty orbitals are cut to the natural ones with fillings over about 10⁻⁴, and MP2 adds the rest. The valence is correlated, with the outer core of groups 1 to 12 and the filled d shell of groups 13 and 14. It isn't extrapolated to a complete basis.", "shared_terms": "Every method's value includes the same spin–orbit shift, from two-component X2C with Boettger's screening, in a split-valence basis, with 30% exact and 70% non-collinear Slater exchange, whose spin part is scaled where a transition metal's spin would otherwise change. In tests that scaling itself lowered a state by up to 0.14 eV (2% of an ionisation energy), and which states had it isn't recorded. The shift can also miss much of a degenerate level's lowering, which matters most in small radicals of heavy metals. Adiabatic values and thresholds are for 0 K, with the same unscaled zero-point energies. Vertical ones have none. An affinity is positive where the anion lies below the neutral.", "neutrals_whose_search_was_refined_in_PBE0-D3(BJ)_in_dft": ["PtI2", "PtI"]}, "checks_against_measurements": ["On 24 measured vertical ionisation energies of transition metals' compounds (d⁰ and d¹⁰ halides and oxides, metallocenes and two carbonyls), ωB97M-V is off by a mean of 0.22 eV (2.3%), which passes the limit of 5% that was set beforehand, as do its trends. It had no case like this one, so this counts as unchecked.", "On 23 measured adiabatic ionisation energies of transition metals' compounds (small oxides, carbonyls, Cp compounds and three monofluorides), ωB97M-V is off by a mean of 0.22 eV (2.9%), which passes the limit of 5% that was set beforehand, as do its trends. It had no case like this one, so this counts as unchecked.", "On 36 measured adiabatic electron affinities of transition metals' compounds (mostly oxides and carbonyls, with only two halides), ωB97M-V is off by a mean of 0.20 eV (9.8%), which passes the limit of 12% that was set beforehand, as do its trends. It had no case like this one, so this counts as unchecked.", "On 14 measured vertical detachment energies (two thirds of them of metal halides' closed-shell anions), ωB97M-V is off by a mean of 0.13 eV (2.7%), but that is too few to judge. It gave no value for 1 more. Its mean signed error is -2.0%, and its largest is 0.22 eV. Its differences between related molecules are 17% off, and 5 of the 5 that are clearly not zero have the right sign. The other methods' mean errors are PBE0-D3(BJ) 11.1% on 14, r²SCAN-D4 15.0% on 14, B2GP-PLYP-D3(BJ) 5.4% on 14, CCSD(T) 1.2% on 14.", "On 16 measured thresholds of dissociative ionisation (of halomethanes, three hydrides and three carbonyls), ωB97M-V is off by a mean of 0.25 eV (2.1%), which passes the limit of 3% that was set beforehand, as do its trends. It had no case like this one, so this counts as unchecked.", "Vertical affinities and the other thresholds have no check of their own."], "check_of_the_search": "120 of these molecules, of up to 25 atoms, were drawn at random and calculated again from other starts, with twice the search. Of 63 main-group ones, 59 kept their ionisation energies and adiabatic affinity within 0.05 eV (about 0.5% of an ionisation energy), and in 1 a value changed by over 0.2 eV or only one search found the ion. Of 57 with a transition metal, 54 kept their ionisation energies and adiabatic affinity within 0.05 eV (about 0.5% of an ionisation energy), and in none a value changed by over 0.2 eV or only one search found the ion.", "check_in_a_second_code": "Psi4 1.11 repeated ωB97M-V's single points for 56 small molecules drawn at random, from its own first guess and with no search for the electronic state. Of 99 adiabatic ionisation energies and affinities, 88 agree within 0.02 eV (about 0.2% of an ionisation energy, or 1% of an affinity), and 9 differ by over 0.1 eV. In 8 of those Psi4's total energies are the higher, as they would be if it stopped in a higher state. The median difference is 0.3 meV. ", "doubts": ["ωB97X-D3(BJ)'s bonds from iodine to heavy atoms are often 1 to 2% shorter than PBE0-D3(BJ)'s, and probably too short and stiff. We estimate that this lowers every method's vertical affinity and detachment energy by about 0.05 eV for each iodine, and by up to 0.3 eV (10 to 17%) in SnI4.", "Some of these results are doubtful; see the notes after them."], "ionisation": {"vertical_ionisation_energy": {"eV": {"ωB97M-V": 9.11, "PBE0-D3(BJ)": 9.05, "r²SCAN-D4": 9.12, "B2GP-PLYP-D3(BJ)": 9.28, "CCSD(T)": 9.29}, "agreement": "They agree on its sign, and span 0.24 eV (3% of ωB97M-V's).", "of_which_eV": {"spin–orbit": -0.32}}, "adiabatic_ionisation_energy": {"eV": {"ωB97M-V": 9.27, "PBE0-D3(BJ)": 9.25, "r²SCAN-D4": 9.32, "B2GP-PLYP-D3(BJ)": 9.04, "CCSD(T)": 9.2}, "agreement": "They agree on its sign, and span 0.28 eV (3% of ωB97M-V's).", "of_which_eV": {"zero-point": 0.0, "spin–orbit": 0.09}}, "the_ion's_relaxation_from_the_neutral's_structure_in_ωB97M-V_eV": -0.24, "the_orbital_that_is_emptied_in_ωB97M-V": {"percent_on": {"Pt 5d": 59, "Pt 6s": 29, "I 5p": 11}, "rms_radius_Å": 1.4, "without_that_electron_it_is_a": "quartet"}}, "attachment": {"vertical_electron_affinity": {"eV": {"ωB97M-V": 3.6, "PBE0-D3(BJ)": 3.32, "r²SCAN-D4": 3.13, "B2GP-PLYP-D3(BJ)": 3.38, "CCSD(T)": 3.46}, "agreement": "They agree on its sign, and span 0.47 eV (13% of ωB97M-V's).", "of_which_eV": {"spin–orbit": 0.01}}, "adiabatic_electron_affinity": {"eV": {"ωB97M-V": 3.77, "PBE0-D3(BJ)": 3.44, "r²SCAN-D4": 3.24, "B2GP-PLYP-D3(BJ)": 3.51, "CCSD(T)": 3.59}, "agreement": "They agree on its sign, and span 0.53 eV (14% of ωB97M-V's).", "of_which_eV": {"zero-point": 0.01, "spin–orbit": 0.02}}, "anion's_vertical_detachment_energy": {"eV": {"ωB97M-V": 3.83, "PBE0-D3(BJ)": 3.5, "r²SCAN-D4": 3.29, "B2GP-PLYP-D3(BJ)": 3.61, "CCSD(T)": 3.66}, "agreement": "They agree on its sign, and span 0.54 eV (14% of ωB97M-V's).", "of_which_eV": {"spin–orbit": -0.01}}, "the_ion's_relaxation_from_the_neutral's_structure_in_ωB97M-V_eV": -0.15, "the_extra_electron's_orbital_in_the_relaxed_anion_in_ωB97M-V": {"percent_on": {"Pt 5d": 61, "I 5p": 38}, "rms_radius_Å": 2.1, "without_that_electron_it_is_a": "triplet"}}, "breaking": {"a_threshold_is": "The least energy that an electron has to bring, for two parts at rest in their lowest forms. An ion can appear later than that, since no barrier or rate of breaking is calculated, and attachment happens only at the molecule's resonances, which aren't calculated either. A negative threshold means that the step gives out energy. To break a bond into neutrals or an ion pair, an electron usually has to excite the molecule first, which can take several eV more than the energy given. Only the breaks that are listed were calculated, and another, such as one within a ligand or the loss of H2 or HX, may need less.", "breaks": [{"parts": [{"species": "PtI", "name": "platinum monoiodide", "spins": {"PtI": "doublet", "PtI⁺": "triplet", "PtI⁻": "singlet"}, "in_ωB97M-V_eV": {"adiabatic ionisation energy": 8.8, "adiabatic electron affinity": 2.07}}, {"species": "I", "name": "iodine atom", "spins": {"I": "doublet", "I⁺": "triplet", "I⁻": "singlet"}, "in_ωB97M-V_eV": {"adiabatic ionisation energy": 10.32, "adiabatic electron affinity": 2.92}}], "thresholds": [{"bond dissociation energy at 0 K": "PtI2 → PtI + I", "eV": {"ωB97M-V": 2.15, "PBE0-D3(BJ)": 2.68, "r²SCAN-D4": 3.14, "B2GP-PLYP-D3(BJ)": 2.61, "CCSD(T)": 2.57}, "agreement": "They agree on its sign, and span 0.99 eV (46% of ωB97M-V's).", "of_which_eV": {"zero-point": -0.02, "spin–orbit": -0.31}}, {"dissociative ionisation": "e⁻ + PtI2 → PtI⁺ + I + 2 e⁻", "eV": {"ωB97M-V": 10.95, "PBE0-D3(BJ)": 11.42, "r²SCAN-D4": 11.72, "B2GP-PLYP-D3(BJ)": 11.41, "CCSD(T)": 11.33}, "agreement": "They agree on its sign, and span 0.77 eV (7% of ωB97M-V's).", "of_which_eV": {"zero-point": -0.02, "spin–orbit": -0.47}, "dissociation_energy_of_PtI2⁺_into_these_in_ωB97M-V_eV": 1.68}, {"dissociative ionisation": "e⁻ + PtI2 → PtI + I⁺ + 2 e⁻", "eV": {"ωB97M-V": 12.47, "PBE0-D3(BJ)": 13.05, "r²SCAN-D4": 13.52, "B2GP-PLYP-D3(BJ)": 12.87, "CCSD(T)": 12.82}, "agreement": "They agree on its sign, and span 1.05 eV (8% of ωB97M-V's).", "of_which_eV": {"zero-point": -0.02, "spin–orbit": -0.52}, "dissociation_energy_of_PtI2⁺_into_these_in_ωB97M-V_eV": 3.2}, {"dissociative attachment": "e⁻ + PtI2 → PtI⁻ + I", "eV": {"ωB97M-V": 0.08, "PBE0-D3(BJ)": 0.51, "r²SCAN-D4": 0.8, "B2GP-PLYP-D3(BJ)": 0.25, "CCSD(T)": 0.16}, "agreement": "They agree on its sign, and span 0.72 eV (900% of ωB97M-V's).", "of_which_eV": {"zero-point": -0.02, "spin–orbit": 0.12}, "dissociation_energy_of_PtI2⁻_into_these_in_ωB97M-V_eV": 3.85}, {"dissociative attachment": "e⁻ + PtI2 → PtI + I⁻", "eV": {"ωB97M-V": -0.77, "PBE0-D3(BJ)": -0.28, "r²SCAN-D4": 0.13, "B2GP-PLYP-D3(BJ)": -0.31, "CCSD(T)": -0.37}, "agreement": "They disagree on its sign, and span 0.90 eV (117% of ωB97M-V's).", "of_which_eV": {"zero-point": -0.02, "spin–orbit": -0.01}, "dissociation_energy_of_PtI2⁻_into_these_in_ωB97M-V_eV": 2.99}, {"ion pair": "e⁻ + PtI2 → PtI⁺ + I⁻ + e⁻", "eV": {"ωB97M-V": 8.03, "PBE0-D3(BJ)": 8.45, "r²SCAN-D4": 8.72, "B2GP-PLYP-D3(BJ)": 8.49, "CCSD(T)": 8.39}, "agreement": "They agree on its sign, and span 0.69 eV (9% of ωB97M-V's).", "of_which_eV": {"zero-point": -0.02, "spin–orbit": -0.16}}]}], "notes": ["In ωB97M-V the lowest dissociative ionisation here is e⁻ + PtI2 → PtI⁺ + I + 2 e⁻, at 10.95 eV. It's the lowest in the other methods too.", "In ωB97M-V the lowest dissociative attachment here is e⁻ + PtI2 → PtI + I⁻, at -0.77 eV. It's the lowest in the other methods too."]}, "structures": [{"species": "PtI2", "spin": "triplet", "⟨S²⟩_in_ωB97M-V": 2.02, "spins_relaxed": ["singlet", "triplet"], "electronic_energies_of_other_low_spins_over_this_one_eV": {"singlet": {"ωB97M-V": 0.22, "PBE0-D3(BJ)": 0.21, "r²SCAN-D4": 0.19, "B2GP-PLYP-D3(BJ)": 0.17, "note": "This is a mixture of spins (⟨S²⟩ is 1.01 in ωB97M-V), so the pure singlet's gap may differ much. It's probably about twice as large."}}, "in_ωB97X-D3(BJ)": {"parts": [{"part": "Pt", "count": 1, "Hirshfeld_charge_e": 0.11, "Hirshfeld_spin": 1.09}, {"part": "I", "count": 2, "distances_Å": {"Pt–I": 2.44}, "Hirshfeld_charge_e": -0.06, "Hirshfeld_spin": 0.45}], "angles_degrees": {"I–Pt–I": [180]}, "zero_point_energy_eV": 0.032, "harmonic_wavenumbers_cm⁻¹": "27 28 195 264", "atoms_Å": "Pt 0.000 0.000 0.000; I 2.282 -0.206 0.838; I -2.282 0.206 -0.838"}}, {"species": "PtI2⁺", "spin": "doublet", "⟨S²⟩_in_ωB97M-V": 0.76, "spins_relaxed": ["doublet", "quartet"], "electronic_energies_of_other_low_spins_over_this_one_eV": {"quartet": {"ωB97M-V": 0.18, "PBE0-D3(BJ)": 0.2, "r²SCAN-D4": 0.18, "B2GP-PLYP-D3(BJ)": 0.64}}, "starts_relaxed": {"by the learned potential": 36, "by DFT": 13}, "in_ωB97X-D3(BJ)": {"parts": [{"part": "Pt", "count": 1, "Hirshfeld_charge_e": 0.43, "Hirshfeld_spin": 0.36}, {"part": "I", "count": 1, "distances_Å": {"Pt–I": 2.386}, "Hirshfeld_charge_e": 0.38, "Hirshfeld_spin": 0.55}, {"part": "I", "count": 1, "distances_Å": {"Pt–I": 2.431}, "Hirshfeld_charge_e": 0.19, "Hirshfeld_spin": 0.09}], "angles_degrees": {"I–Pt–I": [91]}, "zero_point_energy_eV": 0.034, "harmonic_wavenumbers_cm⁻¹": "60 230 266", "atoms_Å": "Pt 0.000 0.000 0.000; I 1.886 -1.334 -0.596; I -1.334 -1.030 -1.752"}}, {"species": "PtI2⁻", "spin": "doublet", "⟨S²⟩_in_ωB97M-V": 0.75, "starts_relaxed": {"by the learned potential": 20, "by DFT": 6}, "in_ωB97X-D3(BJ)": {"parts": [{"part": "Pt", "count": 1, "Hirshfeld_charge_e": -0.13, "Hirshfeld_spin": 0.8}, {"part": "I", "count": 2, "distances_Å": {"Pt–I": 2.535}, "Hirshfeld_charge_e": -0.43, "Hirshfeld_spin": 0.1}], "angles_degrees": {"I–Pt–I": [179]}, "zero_point_energy_eV": 0.027, "harmonic_wavenumbers_cm⁻¹": "26 35 152 218", "atoms_Å": "Pt 0.000 0.000 0.000; I -2.317 0.467 0.917; I 2.309 -0.500 -0.920"}}], "notes_on_the_results": {"doubts": ["ωB97M-V is 0.42 eV from CCSD(T) for PtI2 → PtI + I (and over 0.35 eV for 3 more thresholds), so the main value is unsure.", "The spin–orbit shift, which is only rough for a transition metal's ions, is 0.52 eV for e⁻ + PtI2 → PtI + I⁺ + 2 e⁻ (and over 0.3 eV for the vertical ionisation energy and 2 more thresholds).", "With the spin–orbit shift, which the relaxation lacks, the relaxed PtI2⁺ is 0.16 eV higher than at the neutral's structure, so it may not be the lowest form."]}, "run_times": ["ωB97X-D3(BJ) relaxations of a neutral species, with its vibrations, and its single points in four functionals and with spin–orbit coupling, and its ions at that structure, its Hartree–Fock orbitals and its dipole in small fields, in PySCF (3 atoms): 869 s on 8 vCPUs (AMD EPYC).", "CCSD(T) in a quadruple-zeta basis, in PySCF, 9 runs (2 to 3 atoms): 175 to 648 s each on 8 vCPUs (AMD EPYC).", "search over the ions' shapes, conformers and spins, with the learned potential OrbMol-v2 (3 atoms): 23 s on 4 vCPUs (AMD EPYC).", "ωB97X-D3(BJ) relaxations of a cation, with its vibrations, and its single points in four functionals and with spin–orbit coupling, in PySCF (3 atoms): 593 s on 8 vCPUs (AMD EPYC).", "ωB97X-D3(BJ) relaxations of an anion, with its vibrations, and its single points in four functionals and with spin–orbit coupling, in PySCF (3 atoms): 833 s on 8 vCPUs (AMD EPYC).", "ωB97X-D3(BJ) relaxations of a neutral species, with its vibrations, and its single points in four functionals and with spin–orbit coupling, and its ions at that structure, its Hartree–Fock orbitals and its dipole in small fields, in PySCF, 2 runs (1 to 2 atoms): 43 to 470 s each on 4 vCPUs (AMD EPYC).", "ωB97X-D3(BJ) relaxations of a cation, with its vibrations, and its single points in four functionals and with spin–orbit coupling, in PySCF, 2 runs (1 to 2 atoms): 61 to 651 s each on 4 vCPUs (AMD EPYC).", "ωB97X-D3(BJ) relaxations of an anion, with its vibrations, and its single points in four functionals and with spin–orbit coupling, in PySCF, 2 runs (1 to 2 atoms): 39 to 648 s each on 4 vCPUs (AMD EPYC).", "CCSD(T) in a quadruple-zeta basis, in PySCF, 3 runs (1 atoms): 11 to 45 s each on 4 vCPUs (AMD EPYC)."]}